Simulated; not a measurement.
{"formula": "Ba2MgS3", "space_group": "Pnma", "property": "Seebeck coefficient against doping and temperature", "of": {"carriers": "holes"}, "method": {"name": "Boltzmann equation at a constant relaxation time, on r²SCAN's bands with spin–orbit coupling and without rVV10", "program": "The DFT code and BoltzTraP2 26.3.1", "known_error": "In our only tests with gaps over 1 eV in r²SCAN, on three oxides and TiCoSb, whose gaps reach 2.2 eV, it fell short of all 14 measured coefficients, typically by a third. Our checks add no k-points between the lines that a note describes, so a value can occasionally be off by several times what they show, above all where many bands cross near an edge, as in a supercell."}, "notes": ["Each mass is that of one parabolic band with as many holes and the same conductivity or Seebeck coefficient.", "The values without an axis are for grains of all orientations side by side.", "While one sign of carrier conducts, the coefficient depends on how the relaxation time changes with energy, and not on its length. The second set of values has scattering in proportion to the density of states, which in doped crystals missed measurements by more, nearly always falling short, and sometimes had the wrong sign.", "The highest power factor is sought among the dopings of 10¹⁷ to 10²¹ per cm³ that give the coefficient the carriers' own sign, and leave the Fermi level within 0.5 eV of the gap.", "Doping only moves the Fermi level in the static crystal's bands, which is crude at 10²¹ per cm³. Phonon drag and polarons are left out, and whether the crystal can be so doped or so heated isn't calculated.", "The remaining notes are on the crystal's structure and ground state.", "The gap in r²SCAN+rVV10 is typically 20 to 30% too narrow, by our tests."], "structure": {"cell": {"a": 8.872, "b": 4.317, "c": 17.153}, "sites": [["Ba", "4c", 0.0823, 0.25, 0.2136], ["Ba", "4c", 0.2335, 0.25, 0.9547], ["Mg", "4c", 0.1233, 0.25, 0.6306], ["S", "4c", 0.0043, 0.25, 0.4011], ["S", "4c", 0.1785, 0.25, 0.7705], ["S", "4c", 0.3722, 0.25, 0.5722]], "relaxed_in": "r²SCAN+rVV10", "starting_structure": "a calculated one from the Open Quantum Materials Database"}, "values": {"net_doping_per_cm3": [1e+18, 1e+19, 1e+20, 1e+21], "seebeck_coefficient_microvolt_per_K": {"300 K": [544, 348, 175, 62], "600 K": [666, 469, 277, 116], "900 K": [733, 535, 339, 158]}, "seebeck_coefficient_with_scattering_by_density_of_states_microvolt_per_K": {"300 K": [465, 270, 97, 3], "600 K": [577, 379, 188, 34], "900 K": [647, 448, 253, 76]}, "seebeck_coefficient_by_axis_microvolt_per_K": {"a": {"300 K": [561, 366, 193, 62], "600 K": [674, 476, 283, 106], "900 K": [728, 529, 332, 144]}, "b": {"300 K": [580, 385, 212, 99], "600 K": [725, 527, 335, 168], "900 K": [791, 592, 396, 209]}, "c": {"300 K": [528, 332, 156, null], "600 K": [640, 443, 251, null], "900 K": [705, 507, 311, null]}}, "conductivity_over_relaxation_time_1e18_per_ohm_m_s": {"300 K": [0.02, 0.2, 1.7, 11], "600 K": [0.013, 0.13, 1.2, 8.8], "900 K": [0.0087, 0.087, 0.84, 6.7]}, "conductivity_over_relaxation_time_by_axis_1e18_per_ohm_m_s": {"a": {"300 K": [0.017, 0.17, 1.6, 13], "600 K": [0.013, 0.13, 1.2, 9.0], "900 K": [0.0085, 0.085, 0.83, 6.5]}, "b": {"300 K": [0.0073, 0.073, 0.72, 7.4], "600 K": [0.007, 0.07, 0.69, 6.7], "900 K": [0.0062, 0.062, 0.62, 5.8]}, "c": {"300 K": [0.036, 0.35, 2.9, null], "600 K": [0.019, 0.19, 1.8, null], "900 K": [0.011, 0.11, 1.1, null]}}, "fermi_level_below_the_valence_band_top_eV": {"300 K": [-0.1, -0.04, 0.03, 0.16], "600 K": [-0.27, -0.15, -0.03, 0.13], "900 K": [-0.48, -0.3, -0.12, 0.08]}, "conductivity_mass_in_electron_masses": {"300 K": [1.4, 1.4, 1.6, 2.5], "600 K": [2.2, 2.2, 2.3, 3.2], "900 K": [3.2, 3.2, 3.3, 4.2]}, "seebeck_mass_in_electron_masses": {"300 K": [1.5, 1.5, 1.7, 2.1], "600 K": [1.9, 1.9, 2.0, 2.2], "900 K": [2.1, 2.1, 2.1, 2.2]}, "highest_power_factor_over_relaxation_time_1e10_W_per_m_K2_s": {"300 K": 6.0, "600 K": 13, "900 K": 17}, "doping_at_that_power_factor_per_cm3": {"300 K": 3e+20, "600 K": 5e+20, "900 K": 8e+20}, "seebeck_coefficient_at_that_power_factor_microvolt_per_K": {"300 K": 111, "600 K": 162, "900 K": 178}, "gap_of_these_bands_eV": 2.67}, "ground_state": {"method": "r²SCAN+rVV10", "program": "dft", "energy_above_hull_meV_per_atom": 0, "magnetic_order": "none"}, "notes_on_the_results": {"notes": ["The bands have a gap of 2.67 eV, against a gap of 2.69 eV without spin–orbit coupling.", "The sums count the calculated bands' states within 1.2 eV of the band edges, with BoltzTraP2's limit on the Fermi function's argument (fd._FD_XMAX) set to 60. For the second set, our script finds the mean squared velocity at each energy in bins of 0.005 meV, on up to eight randomly shifted k-meshes.", "BoltzTraP2 interpolated the bands from 342 k-points that symmetry leaves distinct, and misses further points near the edges by about 1 meV. The crystal's lattice planes lie up to 17.2 Å apart, so each k-point near a band edge was put on a line of 16 across the zone, at right angles to those planes. As a check, the sums were repeated with lines of half as many, and with a Fourier series that is smoother from one line to the next, each time with other random shifts. That changes the given tables of Seebeck coefficients and conductivities by 5% or less, with a coefficient's size taken as at least 86 μV/K and at most 500. Any that it changes by over 5%, or doesn't give, is null, as is an axis's coefficient wherever its conductivity is. So is any mass or power factor that rests on one, or itself changes by over 10%, or whose best doping isn't settled.", "The remaining notes are on the crystal's structure and ground state.", "An estimate puts this formula's other structure higher. It rests on a stored DFT result in the DFT code's r²SCAN, shifted by a fit to the scale of the DFT code's r²SCAN+rVV10. Only the shift depends on a structure that a learned potential relaxed."]}, "run_times": {"this_property": ["r²SCAN single point (24 atoms, 16 k-points): 19 s on 4 vCPUs (AMD EPYC).", "r²SCAN single point (24 atoms, 72 k-points): 16 s on 16 vCPUs (AMD EPYC).", "r²SCAN single point with band energies (24 atoms, 16 k-points, bands at 32 k-points): 17 s on 16 vCPUs (AMD EPYC).", "r²SCAN single point with band energies (24 atoms, 16 k-points, bands at 4 k-points): 22 s on 4 vCPUs (AMD EPYC).", "r²SCAN+SOC single point with band energies, 3 runs (24 atoms, 16 k-points): from 26 s (bands at 42 k-points) to 77 s (bands at 57 k-points) on 16 vCPUs, summing to 2.4 min.", "r²SCAN+SOC single point with band energies, 2 runs (24 atoms, 16 k-points): 2.4 min (bands at 126 k-points) and 3.0 min (bands at 125 k-points) on 16 vCPUs (Intel Xeon).", "BoltzTraP2, band interpolation and Boltzmann transport, 3 runs (24 atoms, 27 bands): from 15 s (184 irreducible k-points) to 30 s (342 irreducible k-points) on 4 vCPUs (AMD EPYC), summing to 63 s.", "Together these used 2.3 vCPU-hours."]}}